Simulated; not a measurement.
{"formula": "Mg3NbPt4", "space_group": "P4/mmm", "property": "orbital make-up of the electronic states", "method": {"name": "r²SCAN, with Löwdin's projections of the states", "program": "our DFT code", "known_error": "In our tests on 61 crystals, our DFT code and VASP agreed within 0.05 eV on a centre and 1 point on a share nine times in ten, but another choice of orbitals often changes a share by 10 to 60% of itself, and typically moves a centre by 0.1 eV, or by 0.3 for an early metal's d and 0.7 for a metal's p."}, "notes": ["Our DFT code projects the states on free atoms' orbitals, made orthogonal by Löwdin's method, and our own script averages over energy, so counts and shares are approximate.", "A shell's centre is the mean energy of the middle 80% of its filled states, over all its element's atoms, and its marks are the means around their 10% and 90% points. Its count includes its share of the bonds, so a formally empty shell has one too.", "Energies are from the Fermi level, and states are counted down to −12 eV, or −17 for Nb 4d. A shell may have gaps between its marks, so its centre is a mean and needn't be a level. Weight in a distant band can pull a mark far out, and the centre too.", "Densities of states are of both spins, and are converged to about 5%, except beside narrow peaks and in dips. Those at the Fermi level are averaged over about 0.1 eV, so beside a steep edge they take in its tail.", "The rest of the states lies in shells that aren't named, such as most elements' outer s, or in no orbital, as between the atoms. Most metals' empty p shells aren't projected on, so their neighbours' counts and shares take in part of that weight.", "These states are calculated without spin–orbit coupling, which would split Pt 5d."], "structure": {"cell": {"a": 2.915, "c": 14.735}, "sites": [["Mg", "1a", 0, 0, 0], ["Mg", "2g", 0, 0, 0.2425], ["Nb", "1b", 0, 0, 0.5], ["Pt", "2h", 0.5, 0.5, 0.1217], ["Pt", "2h", 0.5, 0.5, 0.3701]], "relaxed_in": "r²SCAN", "starting_structure": "a calculated one from the Alexandria database"}, "values": {"filled_shells": {"Nb 4d": {"electrons_per_atom": 4.2, "centre_eV": -2.66, "lower_mark_eV": -5.6, "upper_mark_eV": -0.4}, "Pt 5d": {"electrons_per_atom": 9.2, "centre_eV": -3.57, "lower_mark_eV": -5.3, "upper_mark_eV": -1.8}}, "states_at_the_fermi_level_per_eV_per_atom": 0.36, "mean_states_per_eV_per_atom_in_ranges_from_the_fermi_level": {"−1.5 to 0 eV": 0.47, "−0.3 to 0 eV": 0.37, "0 to 0.3 eV": 0.36, "0 to 1.5 eV": 0.38}, "shares_at_the_fermi_level_percent": {"Nb 4d": 36, "Pt 5d": 29, "the rest": 36}, "states_at_the_fermi_level_per_eV_per_atom_of_its_element": {"Nb 4d": 1.02, "Pt 5d": 0.21}}, "ground_state": {"method": "r²SCAN", "program": "our DFT code", "energy_above_hull_meV_per_atom": 15, "magnetic_order": "none"}, "notes_on_the_results": {"notes": ["Within 1.5 eV of the Fermi level the density of states, per eV and atom and averaged over about 0.1 eV, is highest (0.52) at −1.25 eV. Within 1.5 eV of the Fermi level it is lowest (0.28) at +0.55 eV."]}, "run_times": {"this_property": ["Our DFT code, r²SCAN single point with density of states (8 atoms, 432 k-points, 2,420-point k-mesh for the density of states): 13 s on 16 vCPUs (AMD EPYC)."]}}